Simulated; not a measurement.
{"formula": "Ta6WFe5", "space_group": "Cmmm", "property": "magnetocrystalline anisotropy and orbital moments", "method": {"name": "r²SCAN with spin–orbit coupling, in the projected form, by second variation, summed by tetrahedra", "program": "dft", "known_error": "On 20 ferromagnetic metals in our tests, given their measured structures and orders, it had the measured easy direction for 16 and the anisotropy constant within a factor of two for 10, but another order can reverse its sign. r²SCAN has no unique form for spins that can tilt. On 60 random magnets with small cells, in the DFT code but with smearing, older PAW data and coarser k-meshes, the spin–orbit part in its multicollinear form, which we trust less, differed from the projected form's by a median of 21%, and had the other sign for 6. In the projected form, second variation came within 10% of self-consistent runs for 56 of the 58 of those that had both."}, "notes": ["The anisotropy field is 2K/M, the magnetic hardness is √(K/μ₀M²), and the bound on the energy product is for a coercivity as large as that field.", "With so heavy an element, second variation can be a third off a self-consistent result.", "The anisotropy is for 0 K, and includes the dipolar energy. We haven't tested the orbital moments against measurements.", "An element's sites are numbered as they come in the structure.", "The remaining notes are on the crystal's structure and ground state.", "r²SCAN puts the magnetic metals Cr, Fe and Co too low in energy beside many of their compounds, so one that has been made can seem unstable, most of all where that element is among its competing phases.", "r²SCAN can give a metal moments that are too large, or that the real one lacks, and can choose the wrong order."], "structure": {"cell": {"a": 4.383, "b": 13.113, "c": 6.187}, "sites": [["Ta", "4k", 0, 0, 0.2561], ["Ta", "8n", 0, 0.3309, 0.2526], ["W", "2b", 0.5, 0, 0], ["Fe", "2c", 0.5, 0, 0.5], ["Fe", "4i", 0, 0.1685, 0], ["Fe", "4j", 0, 0.1675, 0.5]], "relaxed_in": "r²SCAN", "starting_structure": "a calculated one from the Alexandria database"}, "values": {"anisotropy_constant_MJ_per_m3": 1.03, "anisotropy_energy_meV_per_magnetic_atom": 0.23, "easy_axis": "c", "hard_axis": "a", "direction_is_clear_of_the_k_point_error": true, "anisotropy_field_T": 8.9, "magnetic_hardness_parameter": 3.9, "bound_on_the_energy_product_kJ_per_m3": 17, "spin_magnetisation_T": 0.29, "orbital_moments_μB": {"spins along c": {"Ta1": -0.014, "Ta2": -0.016, "Fe1": 0.064, "Fe2": 0.052, "Fe3": 0.045}, "spins along b": {"Ta1": -0.029, "Ta2": -0.011, "Fe1": 0.065, "Fe2": 0.055, "Fe3": 0.039}}}, "ground_state": {"method": "r²SCAN", "program": "dft", "energy_above_hull_meV_per_atom": 68, "magnetic_order": "ferromagnetic"}, "notes_on_the_results": {"notes": ["Spin–orbit coupling is added to the collinear state by second variation. In r²SCAN the spin moments within atomic spheres are Ta1 −0.26, Ta2 −0.30, Fe1 1.63, Fe2 1.61, Fe3 1.54 μB. The magnetic atoms are taken to be those of Fe1, Fe2 and Fe3.", "The easiest direction is c. Spins along b cost 0.230 meV per magnetic atom more, and along a, the hardest, 0.306. The barrier between the first two is K = 1.03 MJ/m³, to within about 0.15 from the k-points and how they are summed.", "In meV per magnetic atom, the energy along b less that along c is made of +0.179 from spin–orbit coupling in second variation with smearing, +0.050 from removing the smearing and +0.000 from the dipolar fields between the atoms (without a sample's shape). Half the change in each element's spin–orbit energy is Ta +0.242, W −0.043, Fe −0.021. That splits what two elements cause together equally between them, and would add up to the first part if second order were exact.", "Orbital moments are means over a site's atoms, projected on orthogonalised (Löwdin) atomic orbitals, in second variation, and positive where parallel to the atom's spin.", "The dipolar part is summed over the spin density of the run without spin–orbit coupling. It leaves out each atom's field on itself, taking an atom to be all the points that lie nearest to it.", "In its projected form, r²SCAN sees the spin density only along the direction that is being tested, so a tilt of the spins away from that direction has no exchange field.", "The finest k-mesh has 8,100 points. The directions' energies are summed on it by tetrahedra, which have no smearing but converge more slowly with the k-mesh. The density, the spin and orbital moments and the elements' shares have a Gaussian smearing of 0.1 eV. The PAW data and the cutoff, of 561 eV, are the defaults of the DFT code."]}, "run_times": {"this_property": ["r²SCAN single point (12 atoms, 300 k-points, spin-polarised): 91 s on 8 vCPUs (Intel Xeon).", "NumPy and SciPy, dipolar sum over the spin density: 9 s on 8 vCPUs (Intel Xeon).", "r²SCAN single point with force-theorem magnetic anisotropy, continued from the converged state, 2 runs (12 atoms, 300 k-points, spin-polarised): 17 min (2,400-point k-mesh for the non-self-consistent bands) and 37 min (8,100-point k-mesh for the non-self-consistent bands) on 8 vCPUs (Intel Xeon).", "Together these used 7.4 vCPU-hours."]}}